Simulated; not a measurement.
{"formula": "Cu2HgSiTe2Se2", "space_group": "Fmm2", "property": "refractive index and optical absorption", "method": {"name": "r²SCAN+rVV10 by independent particles, moved to HSE06's gap, without excitons, local fields, phonons or spin–orbit coupling", "program": "dft", "known_error": "In our tests on 54 crystals with direct gaps over 1.2 eV, it missed the refractive index measured below the gap by 3% on average, while Abbe numbers were about a quarter too high, and absorption near the edge was often only half the measured."}, "notes": ["The onsets share the error of HSE06's gap. In our tests on 80 compounds of Cu or Ag, HSE06 missed the measured gap by 0.35 eV on average, and was usually too narrow.", "The remaining notes are on the crystal's structure and ground state.", "r²SCAN+rVV10 puts Cu's and Ag's filled d levels too high, so such a compound's gap is typically 0.6 to 1.1 eV too narrow, and can close.", "With spin–orbit coupling a gap in r²SCAN+rVV10 is usually too narrow, so it needn't be nearer the real one than the gap without."], "caution": "Some of these results are doubtful; see the notes after them.", "structure": {"cell": {"a": 8.385, "b": 8.45, "c": 11.228}, "sites": [["Cu", "8b", 0.25, 0.25, 0], ["Hg", "4a", 0, 0, 0.2388], ["Si", "4a", 0, 0, 0.7257], ["Te", "8c", 0, 0.2257, 0.873], ["Se", "8d", 0.2225, 0, 0.6039]], "relaxed_in": "r²SCAN+rVV10", "starting_structure": "a calculated one from the Open Quantum Materials Database"}, "values": {"refractive_index_at_long_wavelengths": 3.29, "electronic_permittivity": 10.9, "refractive_index_at_589_nm": 3.55, "refractive_index_at_589_nm_by_polarisation": {"along a": 3.35, "along b": 3.68, "along c": 3.62}, "birefringence_at_long_wavelengths": 0.32, "birefringence_at_589_nm": 0.328, "abbe_number": null, "onset_of_direct_absorption_at_1_per_μm_eV": 0.9, "onset_above_band_gap_eV": 0.18, "onset_of_direct_absorption_at_10_per_μm_eV": 1.83, "direct_absorption_at_589_nm_per_μm": 15, "efficiency_of_an_ideal_solar_cell_0.5_μm_thick_by_direct_absorption_percent": 21.3}, "ground_state": {"method": "r²SCAN+rVV10", "program": "dft", "energy_above_hull_meV_per_atom": 37, "magnetic_order": "none"}, "notes_on_the_results": {"notes": ["Every transition is moved up by 0.57 eV, which makes the least direct gap 0.86 eV, as in HSE06. The band gap in HSE06 is 0.73 eV, and without phonons nothing is absorbed between the two.", "The transition across r²SCAN+rVV10's least direct gap, at Γ, is weak: its Kane energy 2|p|²/m is 0.90 eV, as a mean over polarisations (2.7 along a, 0.00 along b and 0.00 along c). The first transition at that point whose mean Kane energy is 1 eV or more lies 0.06 eV higher.", "The polarisations' onsets lie close together: their spread, from where one reaches 1 per μm to where all do, is 0.04 eV.", "Up to 8 eV, the mean ε₂, smoothed, has peaks of 7.3 at 2.4 eV and 12 at 4.0 eV.", "Light of 589 nm lies above the direct gap, so the index there is the real part of a complex one, which we haven't tested and which can change fast with the wavelength. The mean index doesn't rise from 656 nm to 486, where it is 3.52 and 3.21, so it has no Abbe number.", "Sunlight (AM1.5G) offers 59.0 mA/cm² above the band gap of 0.73 eV, of which a film 500 nm thick on a mirror, with no reflection at its front, absorbs 51.7 by direct transitions. With only the radiative loss of a perfect absorber with that gap, a film's efficiency would be 21.3%. That is as uncertain as the absorption near the edge.", "The shift exceeds the gap that it corrects, so the strength of the absorption near the edge is uncertain. If p, d or f levels of Hg and Te form a band edge, spin–orbit coupling mixes them, which can brighten a weak or forbidden transition, though not one that parity forbids.", "Spin–orbit coupling, which is left out, narrows the least direct gap by 0.14 eV, and may move the onsets by as much."]}, "run_times": {"this_property": ["HSE06 single point with band energies, 2 runs (8 atoms, 75 k-points): 34 s (bands at 4 k-points) and 39 s (bands at 2 k-points) on 16 vCPUs (AMD EPYC).", "HSE06 single point (8 atoms, 75 k-points): 37 s on 16 vCPUs (AMD EPYC).", "r²SCAN+rVV10 single point with independent-particle optics, 2 runs (8 atoms, 6×6×6 k-mesh): 45 s (1 k-point for the optics, 11 empty bands) and 5.2 min (37 empty bands) on 4 vCPUs (AMD EPYC).", "Together these used 53 vCPU-minutes."]}}